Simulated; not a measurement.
{"formula": "Ag2SO3", "space_group": "P2_1/c", "property": "point defect", "of": {"defect": "Gd on Ag's site", "site": ["Ag", "4e", 0.3652, 0.1129, 0.5641]}, "method": {"name": "r²SCAN supercell at one k-point, searched from several starting structures in PBEsol, corrected for its size, and set against HSE06's band edges, with the 4f electrons of Gd held in the core, as many as Gd³⁺ has", "program": "VASP 6.6.1, with our DFT code for the band edges and the permittivity, and pydefect 0.10.1 for the correction", "known_error": "This sort of defect wasn't checked systematically, but donors' levels deeper than 0.1 eV were 0.4 eV from measured ones on average, and anion vacancies' 0.6 eV; any level at which the 4f shell of Gd gains or loses an electron is missing, and so is any charge that needs one; formation energies were 0.5 eV off for Schottky and Frenkel pairs, nearly all in halides, and a like calculation of neutral oxygen vacancies was 0.8 eV off."}, "notes": ["Charges from +2 to 0 were calculated, in a supercell of 96 atoms whose images lie 12.2 Å apart. There, at one mean-value k-point, away from Γ, VASP relaxed twelve defect structures with PBEsol, and then, with r²SCAN, the best at each charge that the defect held. A relaxation stops, often at its first step in the second functional, once it is predicted to gain under 4 meV more in the first or 8 meV in the second, and that gain is counted. One that runs out of steps may have up to 50 meV left. The size correction (after Kumagai and Oba) uses a static permittivity of 8.4 to 11.1 by axis. Of two sites it is on the one that is lowest at a charge of +2, by 0.13 eV in PBEsol. Its other charges were started only there, and on another site its levels may differ.", "Only the nearest neighbours are listed, so longer bonds may be left out.", "The remaining notes are on the crystal's structure and ground state.", "r²SCAN puts Cu's and Ag's filled d levels too high, so such a compound's gap is typically 0.8 to 1.5 eV too narrow, and can close."], "caution": "Some of these results are doubtful; see the notes after them.", "structure": {"cell": {"a": 4.603, "b": 8.01, "c": 10.276, "beta": 111.88}, "sites": [["Ag", "4e", 0.069, 0.0217, 0.2027], ["Ag", "4e", 0.3652, 0.1129, 0.5641], ["S", "4e", 0.313, 0.7076, 0.6201], ["O", "4e", 0.1644, 0.6238, 0.1281], ["O", "4e", 0.3086, 0.6944, 0.4721], ["O", "4e", 0.3462, 0.2196, 0.784]], "relaxed_in": "r²SCAN", "starting_structure": "a measured one from the Crystallography Open Database"}, "values": {"stable_charges": null, "transition_levels": null}, "ground_state": {"method": "r²SCAN", "program": "our DFT code", "energy_above_hull_meV_per_atom": 97, "magnetic_order": "none"}, "notes_on_the_results": {"notes": ["The band edges are HSE06's, by our DFT code, 3.5 eV apart. Aligned by the mean electrostatic potential, HSE06's valence-band top lies 0.67 eV below r²SCAN's, and its conduction-band bottom 0.31 eV above r²SCAN's, whose gap is 2.54 eV with the supercell's settings. Unless it is said below, a deep level stays put while those edges move, so its depth changes by that edge's shift.", "The defect's levels aren't settled, since at a charge of 0 the whole cell rearranged.", "The study goes on without counting those runs of the defect, so none of the numbers below is settled. That leaves no calculated state at a charge of 0, though one there may be stable. It may lie far lower, so any formation energy below may be far too high, and any charge beyond those that were calculated is a guess. As the Fermi level rises through the gap, the defect's charge goes from +2 to +1, then 0. (+2/+1) isn't settled: at a charge of +1, the search for a trapped electron found only one that has at most a quarter of its orbital on any one atom, and whose depth this method can't give. Such a carrier can still be a small polaron that one atom shares with its neighbours. By r²SCAN or r²SCAN+rVV10, with the self-interaction taken out, most that we examined had over two thirds of their orbital on seven atoms. (+1/0) isn't settled: at a charge of +1, the search for a trapped electron found only one that has at most a quarter of its orbital on any one atom, and whose depth this method can't give. It isn't known whether the defect can turn negative.", "At a charge of +2, it has 6 O at 2.25 to 2.46 Å, where Ag had 4 O at 2.28 to 2.50 Å, and lies 0.6 Å off the site.", "Formation energy, not settled: 4.66 eV with the Fermi level in mid-gap (1.14 eV at the valence-band top and 7.67 eV or less at the conduction-band bottom), under the conditions of growth that favour the defect most, with chemical potentials, counted from the elements at 0 K, of −9.64 eV for Gd and −0.22 eV for Ag, in equilibrium with solid AgS₂ (structure by analogy), solid Ag₃SO₄ from our own calculations, solid Ag₂S₂O₇ from the Materials Project and solid Gd₂(SO₄)₃ (structure by analogy). These energies put the crystal 97 meV per atom above its competing phases of other formulas, so it is taken as level with them, which narrows the chemical potentials' range or fixes them.", "At a charge of 0 at least one starting structure didn't settle, or rearranged the whole cell, and is left out. The 4f electrons of Gd are held in the core, so any band edge, level or trapping that they would bring is left out.", "These further numbers aren't settled. A state at a charge of +1 isn't counted, since a carrier might trap itself more deeply. A state at a charge of 0 isn't counted, since the whole cell rearranged. If they are counted, then by r²SCAN's own states, at +2, +1 and 0, the metastable (+1/0) lies 1.51 eV above the valence-band top, (+2/0) lies 1.74 eV below the conduction-band bottom and the metastable (+2/+1) lies 1.48 eV below the conduction-band bottom. At a charge of +1 the search for a trapped electron found one that is bound by 1.72 eV, but only 17% of it lies on its leading atom. The distortion that traps the electron costs 0.80 eV, so that its light would peak at 0.99 eV."]}, "run_times": {"this_property": ["Our DFT code, r²SCAN single point (24 atoms, 36 k-points): 14 s on 4 vCPUs (AMD EPYC).", "Our DFT code, HSE06 single point with band energies (24 atoms, 45 k-points, bands at 3 k-points): 5.0 min on 16 vCPUs (AMD EPYC).", "Our DFT code, r²SCAN single point with band energies (24 atoms, 64 k-points, bands at 4 k-points): 10 s on 16 vCPUs (AMD EPYC).", "Our DFT code, r²SCAN DFPT Γ-point phonons, permittivity and Born charges with their ground state (24 atoms, 54 k-points, further k-points of its own for the field's response): 6 s on one H100 GPU.", "pydefect, finite-size charge corrections, 14 runs: 2 to 4 s each on 4 vCPUs, summing to 41 s.", "Its runs, timed or not, include those on the perfect crystal, and any on an element, but not those behind its hull of competing phases."]}}